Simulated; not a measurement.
{"material": "amorphous SiO₂/largely crystalline HfO₂ with an oxide layer of 50% P and 50% Tc", "family": "dipole layers between amorphous silica and largely crystalline hafnia", "design": {"dopant": "P", "codopant": "Tc", "share": 50}, "added_cations_1e14_per_cm2": {"P": 3.63, "Tc": 3.63}, "method": "Learned potentials made this structure. NEP89 quenched the two films, and PET-MAD relaxed them, and then, with every mass set to 25 u, melted the middle of the stack at 5000 K, held it at 3200 K for 4.5 ps, cooled it to 1400 K in 9 ps and then to 100 K, and relaxed it. r²SCAN at 500 eV (PAW, Γ point, dipole correction) then relaxed it for up to 12 steps, towards 0.12 eV/Å. Atoms tagged 0 stayed where the potentials put them, and those tagged 2 moved as one body. The undoped stacks' and crystalline oxides' values were calculated beforehand in the DFT code, with the same PAW files. A threshold shift is the vacuum step of a blank, which is the same stack with a layer of HfO₂, less this stack's. In trials with P alone, no chain of bonds joined the silica to the hafnia in 3 of 16 cells. The shift of such a cell is that of two separate faces with the oxide between them, and not of a bonded gate stack. In trials with Tc alone, no chain of bonds joined the silica to the hafnia in 8 of 11 cells. The shift of such a cell is that of two separate faces with the oxide between them, and not of a bonded gate stack.", "check_against_measurements": "This method missed its check: for six elements, differences between mean shifts were 0.32 V off, where 0.25 was allowed and predicting no change gives 0.44. That supports a large change's direction, and not its size. The other quantities are unchecked. No measured shift was compared for P. No measured shift was compared for Tc.", "limits": "There is no silicon channel, gate metal or fixed charge, and the layer was put at the interface by hand. The potentials have no explicit long-range electrostatics. PET-MAD's energies favour large dipoles more than r²SCAN's do, so it probably exaggerates differences between layers. The slab's free faces can set its gap. The melt's height is fixed by an assumed volume for each oxide, which the added thickness mostly repeats.", "note": "This is one small glass. Its step scatters from glass to glass by 0.6 to 1.2 V, depending on the layer, so only the mean of many is a prediction. A state's shares are as the DFT code divides it among the atoms, and another division would give other shares.", "zero_of_the_shifts": "The blank only adds HfO₂ to HfO₂, which should shift nothing, yet its vacuum step lies 0.26 ± 0.05 V from that of the stack with no layer, for an unknown cause. So the zero of these shifts is unsure by about that much, and those from the blank were mostly more negative than the measured ones.", "r2SCAN": {"vacuum_step_hafnia_less_silica_eV": -1.737, "slab_gap_eV": 1.367, "highest_filled_state_shares": {"Si": 0.01, "O": 0.93, "Hf": 0.0, "P": 0.05, "Tc": 0.01}, "lowest_empty_state_shares": {"Si": 0.0, "O": 0.47, "Hf": 0.04, "P": 0.0, "Tc": 0.49}, "threshold_shift_V": 0.257, "largest_force_left_eV_per_angstrom": 0.096, "dopants": {"P": {"effective_coordination_number": 3.87, "oxygen_bond_angstrom": 1.537, "share_of_its_oxygens_on_Si": 0.27, "share_of_its_oxygens_on_Hf": 0.47}, "Tc": {"effective_coordination_number": 4.13, "oxygen_bond_angstrom": 1.744, "share_of_its_oxygens_on_Si": 0.0, "share_of_its_oxygens_on_Hf": 0.5}}, "Si_O_Si_bridges": 46, "oxygens_on_one_Si": 4, "O_O_bonds": 0}, "structure_from_the_learned_potentials": {"cell_angstrom": [10.5, 10.5, 31.0], "elements": "Si O Si O O O O O O Si O O Si O O O Si O O O Si O O O Si O O O O O Si O Si Si Si Si Si Si O O O O O Si Si O O O Si O O Si O Si Si O O Si O Si O O O O Si O O O O O Si O O Hf O O O O O O O O Hf Hf O Hf O O Hf O O O O O O O O O Hf Hf Hf Hf Hf Hf Hf O Hf O O O O O Hf Hf Hf Hf O O O Hf O O O Hf O O O Hf O O O O O Hf Hf O O O O Hf O Hf O O O O O O P O O Tc P Tc O O O O O O Tc O O O P O O O O O O O O O Tc P", "tags": "00101001100001000111111100000101000011100011011011010110011001000110111021122122111211212121211222121211122111121121221122221122221212211212122111111111111111111111111111111111", "positions_angstrom": [[4.132, 8.754, 5.753], [2.688, 8.373, 5.051], [0.013, 9.774, 11.84], [7.721, 10.191, 6.114], [7.56, 10.106, 13.828], [3.812, 10.216, 6.361], [1.936, 1.716, 5.871], [3.822, 3.18, 9.851], [3.87, 9.389, 12.079], [5.612, 3.394, 6.465], [0.353, 2.418, 7.961], [10.269, 0.332, 6.467], [8.254, 7.881, 8.288], [9.392, 2.876, 10.143], [8.756, 3.938, 7.723], [3.432, 5.638, 8.171], [9.342, 2.672, 8.554], [1.796, 1.623, 10.406], [2.163, 7.281, 11.979], [6.295, 2.824, 10.776], [3.572, 7.947, 11.409], [5.38, 5.12, 10.318], [8.232, 2.174, 12.386], [1.304, 6.329, 9.715], [0.407, 1.832, 6.423], [3.043, 1.366, 8.14], [9.001, 9.326, 8.271], [4.945, 4.82, 6.041], [0.233, 7.231, 5.372], [0.302, 8.625, 10.748], [9.237, 6.753, 5.811], [3.385, 7.88, 9.771], [8.638, 3.799, 6.096], [2.546, 6.866, 8.796], [3.883, 5.871, 6.616], [1.753, 7.31, 5.898], [0.813, 7.104, 11.052], [6.635, 2.209, 12.268], [4.262, 0.634, 10.27], [9.83, 2.774, 5.595], [2.514, 5.866, 5.721], [5.71, 3.415, 8.069], [0.407, 2.371, 12.368], [1.723, 1.458, 12.027], [7.04, 8.724, 5.895], [3.262, 1.514, 12.55], [1.358, 10.429, 12.396], [8.46, 1.379, 8.076], [5.36, 3.625, 9.685], [9.619, 0.414, 11.127], [4.424, 7.41, 6.641], [8.377, 6.895, 11.309], [5.634, 8.903, 5.091], [5.698, 5.761, 11.781], [9.552, 2.004, 11.506], [9.16, 6.843, 7.434], [8.917, 5.226, 5.383], [3.216, 1.705, 9.658], [8.077, 7.275, 9.764], [3.354, 1.25, 6.572], [6.888, 8.104, 7.416], [9.919, 6.414, 11.581], [7.098, 3.296, 5.799], [4.581, 2.198, 6.06], [8.854, 0.055, 7.226], [10.439, 3.432, 17.02], [5.784, 0.841, 12.381], [1.863, 7.658, 7.518], [7.324, 5.798, 11.846], [4.926, 7.16, 11.779], [4.319, 0.425, 11.881], [8.114, 7.74, 5.148], [9.198, 1.501, 25.895], [4.341, 2.252, 18.41], [8.084, 5.048, 22.235], [6.389, 1.499, 25.945], [9.199, 5.003, 25.892], [0.439, 6.777, 20.384], [1.459, 3.25, 24.133], [3.955, 8.5, 25.896], [8.112, 8.402, 22.302], [2.875, 5.002, 22.282], [6.712, 8.342, 20.547], [10.494, 10.248, 25.522], [2.488, 2.495, 17.481], [9.503, 3.29, 21.811], [3.95, 1.506, 25.891], [2.0, 10.102, 21.011], [7.827, 1.5, 24.422], [8.099, 1.584, 22.286], [3.99, 6.749, 23.936], [0.441, 3.334, 20.33], [9.205, 8.502, 25.895], [8.532, 1.413, 18.645], [5.438, 1.35, 21.815], [3.946, 5.003, 25.896], [6.388, 4.999, 25.946], [3.984, 3.257, 23.936], [1.584, 5.012, 20.65], [5.244, 6.75, 25.522], [6.787, 5.032, 20.306], [2.578, 5.001, 24.42], [1.68, 1.672, 20.51], [4.309, 6.7, 21.842], [9.383, 6.716, 21.805], [6.71, 3.25, 24.132], [10.496, 6.75, 25.517], [2.834, 1.627, 22.326], [8.057, 6.736, 20.275], [2.841, 6.788, 20.386], [7.727, 10.196, 20.561], [9.236, 3.249, 23.938], [4.294, 3.154, 21.737], [4.006, 10.297, 21.701], [7.826, 5.0, 24.421], [7.02, 1.656, 20.447], [9.238, 10.249, 23.938], [1.14, 5.001, 25.943], [6.731, 4.951, 18.086], [9.248, 10.254, 21.895], [1.139, 1.499, 25.949], [6.396, 8.502, 25.947], [6.713, 10.249, 24.13], [5.239, 3.25, 25.52], [5.974, 4.691, 15.594], [0.054, 8.687, 21.633], [6.714, 6.752, 24.135], [5.246, 10.248, 25.52], [1.463, 10.251, 24.133], [3.989, 10.247, 23.939], [2.865, 8.332, 22.224], [9.239, 6.752, 23.935], [8.119, 3.374, 20.347], [2.582, 8.501, 24.422], [2.575, 1.501, 24.422], [5.395, 8.498, 22.089], [5.572, 3.172, 19.967], [1.465, 6.752, 24.128], [6.313, 3.083, 13.622], [10.49, 3.249, 25.522], [1.74, 8.709, 18.99], [7.831, 8.5, 24.423], [1.146, 8.499, 25.945], [5.548, 6.679, 20.211], [8.15, 7.179, 17.282], [3.586, 1.131, 19.949], [4.335, 4.337, 17.656], [1.562, 5.112, 18.471], [5.783, 4.208, 17.152], [3.986, 3.384, 14.679], [0.017, 1.325, 21.734], [1.522, 3.965, 17.16], [8.35, 8.935, 13.491], [1.642, 8.273, 20.57], [7.943, 8.238, 12.14], [5.824, 7.962, 15.9], [8.343, 7.827, 14.604], [9.88, 9.172, 13.223], [5.983, 2.684, 17.148], [10.118, 0.509, 16.388], [7.436, 8.279, 16.245], [6.346, 8.859, 18.368], [9.583, 9.3, 18.581], [2.953, 3.46, 20.217], [5.244, 4.001, 14.302], [5.963, 0.821, 18.904], [5.152, 5.133, 13.202], [4.775, 9.409, 19.952], [7.818, 9.892, 16.588], [0.111, 5.036, 22.108], [5.421, 4.86, 21.896], [4.261, 10.41, 17.555], [0.766, 0.901, 18.854], [1.892, 4.754, 15.737], [9.79, 0.39, 18.032], [5.274, 9.954, 18.554]]}, "structure_after_r2SCAN": {"cell_angstrom": [10.5, 10.5, 31.0], "elements": "Si O Si O O O O O O Si O O Si O O O Si O O O Si O O O Si O O O O O Si O Si Si Si Si Si Si O O O O O Si Si O O O Si O O Si O Si Si O O Si O Si O O O O Si O O O O O Si O O Hf O O O O O O O O Hf Hf O Hf O O Hf O O O O O O O O O Hf Hf Hf Hf Hf Hf Hf O Hf O O O O O Hf Hf Hf Hf O O O Hf O O O Hf O O O Hf O O O O O Hf Hf O O O O Hf O Hf O O O O O O P O O Tc P Tc O O O O O O Tc O O O P O O O O O O O O O Tc P", "tags": "00101001100001000111111100000101000011100011011011010110011001000110111021122122111211212121211222121211122111121121221122221122221212211212122111111111111111111111111111111111", "positions_angstrom": [[4.132, 8.754, 5.753], [2.688, 8.373, 5.051], [-0.016, 9.719, 11.745], [7.721, 10.191, 6.114], [7.656, 10.193, 13.672], [3.812, 10.216, 6.361], [1.936, 1.716, 5.871], [3.817, 3.17, 9.867], [3.822, 9.333, 12.107], [5.612, 3.394, 6.465], [0.353, 2.418, 7.961], [10.269, 0.332, 6.467], [8.254, 7.881, 8.288], [9.382, 2.855, 10.148], [8.756, 3.938, 7.723], [3.432, 5.638, 8.171], [9.342, 2.672, 8.554], [1.752, 1.688, 10.395], [2.112, 7.244, 11.959], [6.274, 2.764, 10.711], [3.524, 7.914, 11.408], [5.421, 5.115, 10.224], [8.172, 2.165, 12.36], [1.302, 6.285, 9.689], [0.407, 1.832, 6.423], [3.043, 1.366, 8.14], [9.001, 9.326, 8.271], [4.945, 4.82, 6.041], [0.233, 7.231, 5.372], [0.268, 8.574, 10.65], [9.237, 6.753, 5.811], [3.355, 7.888, 9.771], [8.638, 3.799, 6.096], [2.546, 6.866, 8.796], [3.883, 5.871, 6.616], [1.753, 7.31, 5.898], [0.778, 7.06, 11.009], [6.581, 2.111, 12.183], [4.154, 0.575, 10.256], [9.83, 2.774, 5.595], [2.514, 5.866, 5.721], [5.71, 3.415, 8.069], [0.351, 2.291, 12.392], [1.682, 1.422, 11.998], [7.04, 8.724, 5.895], [3.217, 1.446, 12.534], [1.335, 10.372, 12.271], [8.46, 1.379, 8.076], [5.351, 3.605, 9.655], [9.561, 0.374, 11.096], [4.424, 7.41, 6.641], [8.344, 6.875, 11.278], [5.634, 8.903, 5.091], [5.672, 5.75, 11.688], [9.502, 1.96, 11.502], [9.16, 6.843, 7.434], [8.917, 5.226, 5.383], [3.177, 1.711, 9.657], [8.045, 7.226, 9.733], [3.354, 1.25, 6.572], [6.888, 8.104, 7.416], [9.882, 6.386, 11.553], [7.098, 3.296, 5.799], [4.581, 2.198, 6.06], [8.854, 0.055, 7.226], [9.925, 2.948, 16.511], [5.763, 0.726, 12.271], [1.863, 7.658, 7.518], [7.286, 5.8, 11.853], [4.898, 7.14, 11.727], [4.26, 0.356, 11.857], [8.114, 7.74, 5.148], [8.706, 1.028, 25.397], [3.869, 1.888, 17.936], [7.596, 4.599, 21.758], [5.897, 1.026, 25.448], [8.707, 4.531, 25.395], [-0.053, 6.32, 19.895], [0.967, 2.777, 23.636], [3.462, 8.027, 25.398], [7.62, 7.947, 21.807], [2.361, 4.562, 21.765], [6.209, 7.882, 20.038], [10.001, 9.775, 25.024], [2.064, 2.171, 16.933], [9.036, 2.8, 21.326], [3.457, 1.033, 25.393], [1.557, 9.585, 20.341], [7.334, 1.028, 23.924], [7.622, 1.093, 21.78], [3.498, 6.276, 23.439], [-0.029, 2.867, 19.847], [8.713, 8.029, 25.398], [8.1, 1.019, 18.232], [4.957, 0.852, 21.329], [3.454, 4.531, 25.399], [5.896, 4.526, 25.449], [3.492, 2.784, 23.438], [1.084, 4.552, 20.124], [4.751, 6.277, 25.024], [6.324, 4.571, 19.926], [2.086, 4.529, 23.922], [1.184, 1.209, 19.969], [3.805, 6.235, 21.362], [8.897, 6.266, 21.321], [6.217, 2.778, 23.635], [10.004, 6.278, 25.02], [2.331, 1.125, 21.816], [7.569, 6.295, 19.816], [2.377, 6.373, 19.843], [7.228, 9.715, 20.04], [8.743, 2.776, 23.441], [3.797, 2.674, 21.25], [3.556, 9.844, 21.214], [7.334, 4.528, 23.924], [6.555, 1.186, 19.926], [8.746, 9.776, 23.44], [0.647, 4.528, 25.446], [6.384, 4.518, 17.811], [8.737, 9.782, 21.394], [0.647, 1.026, 25.452], [5.903, 8.029, 25.45], [6.22, 9.777, 23.632], [4.746, 2.778, 25.022], [5.67, 4.516, 15.403], [-0.417, 8.252, 21.102], [6.222, 6.279, 23.638], [4.754, 9.776, 25.022], [0.97, 9.778, 23.636], [3.497, 9.774, 23.441], [2.343, 7.876, 21.734], [8.747, 6.279, 23.438], [7.643, 2.909, 19.908], [2.089, 8.029, 23.924], [2.083, 1.028, 23.925], [4.894, 8.062, 21.584], [5.101, 2.701, 19.546], [0.973, 6.279, 23.63], [6.106, 2.948, 13.51], [9.997, 2.776, 25.024], [1.153, 8.115, 18.406], [7.339, 8.028, 23.925], [0.654, 8.026, 25.447], [5.057, 6.213, 19.764], [7.606, 6.854, 16.898], [3.115, 0.712, 19.466], [3.959, 4.011, 17.361], [1.044, 4.673, 17.969], [5.399, 3.874, 16.854], [3.69, 3.343, 14.362], [-0.462, 0.819, 21.19], [0.981, 3.558, 16.621], [8.347, 8.951, 13.38], [1.161, 7.805, 20.032], [7.909, 8.263, 12.034], [5.492, 7.776, 15.226], [8.208, 7.842, 14.483], [9.891, 9.064, 13.132], [5.546, 2.347, 16.735], [9.633, 0.119, 15.864], [6.983, 8.078, 15.94], [5.773, 8.405, 17.806], [9.158, 8.898, 18.078], [2.472, 3.01, 19.712], [5.001, 3.887, 14.066], [5.472, 0.384, 18.378], [5.026, 5.033, 13.008], [4.289, 8.977, 19.441], [7.326, 9.712, 16.32], [-0.39, 4.567, 21.588], [4.902, 4.396, 21.462], [3.723, 9.994, 17.05], [0.311, 0.505, 18.281], [1.3, 4.372, 15.206], [9.299, -0.015, 17.502], [4.742, 9.542, 18.035]]}, "run_times": ["melt and quench of 2 cells with the learned potential PET-MAD, 64 runs (176 atoms): 3,109 to 8,227 s each on 4 vCPUs (AMD EPYC, Intel Xeon).", "r²SCAN relaxation, 126 runs (176 atoms): 161 to 2,006 s each on 16 vCPUs (AMD EPYC, Intel Xeon).", "HSE06 single point, 3 runs (176 atoms): 823 to 1,023 s each on 16 vCPUs (AMD EPYC)."]}